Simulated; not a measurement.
{"formula": "Zr2CoIrSb2", "space_group": "Pm", "property": "spin–orbit splittings at the band edges", "method": {"name": "r²SCAN with spin–orbit coupling", "program": "dft", "known_error": "In our tests on 11 semiconductors with no atom heavier than tellurium, r²SCAN's split-off energies were typically 5% under the measured ones (in Carrier and Wei, arXiv:cond-mat/0403409), while its gaps are usually too narrow, and its spin splittings have had only one test against measurement (Sakano et al., arXiv:1205.3005)."}, "notes": ["The bands, and so the gap, were made self-consistent with spin–orbit coupling, with no atom moved.", "Coordinates of k are in the reciprocal axes of the conventional cell.", "The remaining notes are on the crystal's structure and ground state.", "r²SCAN puts the magnetic metals Cr, Fe and Co too low in energy beside many of their compounds, so one that has been made can seem unstable, most of all where that element is among its competing phases.", "With spin–orbit coupling a gap in r²SCAN is usually too narrow, so it needn't be nearer the real one than the gap without."], "caution": "The crystal's structure or ground state is in some doubt; see the notes after the results.", "values": {"r²SCAN_gap_without_the_coupling_eV": 1.13, "r²SCAN_gap_with_the_coupling_eV": 1.01, "valence_top_at": "Γ", "conduction_bottom_at": "near k = (0.46, 0.5, −0.25)", "valence_spin_splitting_meV": 0, "valence_spin_splitting_coefficient_α_eV_Å": "under 0.05", "conduction_spin_splitting_meV": 15, "conduction_spin_splitting_coefficient_α_eV_Å": 0.14}, "structure": {"cell": {"a": 7.61, "b": 4.386, "c": 14.544, "beta": 99.89}, "sites": [["Zr", "1a", 0, 0, 0], ["Zr", "1a", 0.2426, 0, 0.7509], ["Zr", "1a", 0.4919, 0, 0.5027], ["Zr", "1a", 0.7466, 0, 0.2433], ["Zr", "1b", 0.0054, 0.5, 0.5039], ["Zr", "1b", 0.2457, 0.5, 0.2436], ["Zr", "1b", 0.5006, 0.5, 0.0037], ["Zr", "1b", 0.758, 0.5, 0.7553], ["Co", "1a", 0.1856, 0, 0.5651], ["Co", "1a", 0.6871, 0, 0.0613], ["Co", "1a", 0.939, 0, 0.8159], ["Co", "1b", 0.1857, 0.5, 0.0607], ["Ir", "1a", 0.4341, 0, 0.3103], ["Ir", "1b", 0.4372, 0.5, 0.815], ["Ir", "1b", 0.6871, 0.5, 0.5656], ["Ir", "1b", 0.9358, 0.5, 0.3109], ["Sb", "1a", 0.1236, 0, 0.3795], ["Sb", "1a", 0.371, 0, 0.1189], ["Sb", "1a", 0.6331, 0, 0.8792], ["Sb", "1a", 0.8817, 0, 0.63], ["Sb", "1b", 0.1198, 0.5, 0.8786], ["Sb", "1b", 0.3669, 0.5, 0.6257], ["Sb", "1b", 0.6237, 0.5, 0.3756], ["Sb", "1b", 0.873, 0.5, 0.1188]], "relaxed_in": "r²SCAN", "starting_structure": "a calculated one from the Open Quantum Materials Database"}, "ground_state": {"method": "r²SCAN", "program": "dft", "energy_above_hull_meV_per_atom": 19, "magnetic_order": "none"}, "notes_on_the_results": {"notes": ["Without the coupling, the valence edge at Γ has three levels within 102 meV. With it, the second pair of levels there lies 111 meV lower than the first, and the third 208 meV lower. The closest fit to one threefold level has a split-off energy of 142 meV, with the reverse of the coupling's sign in p orbitals. That doesn't count as a value, since without the coupling another level lies only 58 meV beyond them, and may be among those pairs.", "Without the coupling, the conduction edge isn't a threefold level that lies clear of the other bands, so it gets no split-off energy.", "Spins at the valence edge: the band's two branches lie within 1 meV of each other. Near Γ they have no splitting that is linear in k, or one with a coefficient under 0.05 eV Å. The fit gives about 0.009, which is too small to be resolved here.", "Spins at the conduction edge: the band's two branches lie 15 meV apart. The edge lies 0.109 Å⁻¹ from the zone-boundary point k = (0.5, 0.5, −0.5), where time reversal makes them meet, and 4.9 meV lower than the band there. Near that point they part by 2αk, with a linear coefficient α of 0.14 eV Å along [0 1 0], 0.11 along [3 0 −1], and next to nothing at right angles to both. The edge's offset is partly in a direction with less splitting, and parts the levels only as 0.064 Å⁻¹ would at the largest α. The spins turn the opposite way to k as k goes round the point, in Dresselhaus's pattern. Their component along any one axis makes up at most 62% of their squared length, with each direction of k weighted by its splitting squared. Rashba's pattern makes up 8% of the spins' squared length, with the same weights.", "The remaining notes are on the crystal's structure and ground state.", "The ground state's band edges weren't searched for again with spin–orbit coupling, so its gap with that may be too wide.", "Without spin–orbit coupling, a narrow gap in r²SCAN of a compound of Sb, Te, Hg or Tl can be too wide as well as too narrow."]}, "run_times": {"this_property": ["r²SCAN+SOC single point with band energies (24 atoms, 24 k-points, with a search for the band edges over many further k-points): 3.6 min on 16 vCPUs (AMD EPYC)."]}}